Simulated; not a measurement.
{"formula": "BaAgAu4In2", "space_group": "R-3m", "property": "electric field gradients and quadrupole couplings", "method": {"name": "r²SCAN", "program": "dft", "known_error": "These runs use's own PAW data, which differ from the ground state's."}, "notes": ["The gradients are for atoms at rest. Vzz is the tensor's principal value of largest size. A coupling is the size of eQVzz/h, for the isotope's tabulated quadrupole moment Q (Stone, IAEA, INDC(NDS)-0833, 2021). A site's number counts its element's sites in the structure's order.", "Spin–orbit coupling is left out, which can move the gradients at and beside Au and In. In our tests it moved some heavy elements' by next to nothing, and Bi's in Bi₂Se₃ by over half."], "caution": "Some of these results are doubtful; see the notes after them.", "structure": {"cell": {"a": 4.677, "c": 29.505}, "sites": [["Ba", "3a", 0, 0, 0], ["Ag", "3b", 0, 0, 0.5], ["Au", "6c", 0, 0, 0.1368], ["Au", "6c", 0, 0, 0.4033], ["In", "6c", 0, 0, 0.2365]], "relaxed_in": "r²SCAN", "starting_structure": "a calculated one from the Alexandria database"}, "values": {"sites": {"Ba": {"Vzz_1e21_V_per_m2": -3.13, "asymmetry": 0.0, "isotope": "137Ba", "quadrupole_coupling_size_MHz": 17.9, "highest_NQR_line_MHz": 8.94}, "Ag": {"Vzz_1e21_V_per_m2": 3.8, "asymmetry": 0.0}, "Au1": {"Vzz_1e21_V_per_m2": 7.0, "asymmetry": 0.0, "Vzz_axis": "along c (towards a neighbouring In)", "isotope": "197Au", "quadrupole_coupling_size_MHz": 92.5, "highest_NQR_line_MHz": 46.3}, "Au2": {"Vzz_1e21_V_per_m2": 5.55, "asymmetry": 0.0, "Vzz_axis": "along c (towards a neighbouring Ag)", "isotope": "197Au", "quadrupole_coupling_size_MHz": 73.4, "highest_NQR_line_MHz": 36.7}, "In": {"Vzz_1e21_V_per_m2": 5.59, "asymmetry": 0.0, "isotope": "115In", "quadrupole_coupling_size_MHz": 104, "highest_NQR_line_MHz": 17.4}}}, "ground_state": {"method": "r²SCAN", "program": "dft", "energy_above_hull_meV_per_atom": 79, "magnetic_order": "none"}, "notes_on_the_results": {"notes": ["By Löwdin's projections in the DFT code, Au1's d orbitals hold 9.73 electrons, and dxy + dx²−y² − (dxz + dyz)/2 − dz² is 0.00, with z along the axis of Vzz; Au2's d orbitals hold 9.70 electrons, and dxy + dx²−y² − (dxz + dyz)/2 − dz² is −0.04, with z along the axis of Vzz. These counts move charge from anions to cations, so they compare only between sites with like neighbours, and to about 0.03 electron. A positive imbalance makes Vzz more positive, but uneven p orbitals, which aren't counted, often outweigh it.", "The gradient at Au1 and Au2 is less sure than the known error says. Those of linear gold(I) were 11 to 38% too small, and those of square-planar gold(III) up to 1.9 mm/s off, most of all where the measured one is near zero.", "At Ba, Ag and In, a coarser mesh of k-points may change the gradient by up to a quarter, or by 0.04 × 10²¹ V/m² where it is small."]}, "run_times": {"this_property": ["r²SCAN single point with electric field gradients (8 atoms, 2,700 k-points): 2.5 min on 4 vCPUs (Intel Xeon).", "r²SCAN single point with electric field gradients on a coarser k-mesh as a check (8 atoms, 1,323 k-points): 65 s on 4 vCPUs (Intel Xeon).", "r²SCAN single point (8 atoms, 578 k-points): 26 s on 4 vCPUs (AMD EPYC).", "Together these used 16 vCPU-minutes."]}}